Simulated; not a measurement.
{"series": "GaN, in a cell of 48 formula units, as a film", "what_changes": "the strain", "about": "These values are gathered from the members' own records, and the series may have further members that aren't given here. A pair of members is compared in the methods that have both. The methods disagree on it if two put it in opposite orders, each by more than any stated margin, and it's otherwise too close to tell if one is within that margin. Signs are counted likewise. A percentage is null where the mean size is within the margin. Agreement between methods doesn't show that they're right.", "quantities": [{"quantity": "the wurtzite phase's gap, in eV", "methods_and_checks": ["DFT, from structures that the learned potential PET-MAD proposed. Each semilocal functional has its own relaxations, and any other method is a single point on those of r²SCAN+rVV10. A film is a bulk cell, strained from its own composition's stress-free wurtzite phase. The gap counts a defect's level. The nearest checks against measurements follow. The HSE06 gap, against AlScN, AlBN, AlYN and ZnMgO films: 12% off on 13 values (mark 10%); the changes are 39% off; 7 of 8 go the right way. This missed our marks."], "members": [{"member": "-3%", "r²SCAN+rVV10": 2.44, "r²SCAN": 2.45, "PBEsol": 1.95, "LDA": 2.18, "HSE06": 3.37, "G₀W₀@r²SCAN": 3.74}, {"member": "-2%", "r²SCAN+rVV10": 2.44, "r²SCAN": 2.43, "PBEsol": 1.95, "LDA": 2.18, "HSE06": 3.35, "G₀W₀@r²SCAN": 3.72}, {"member": "-1%", "r²SCAN+rVV10": 2.41, "r²SCAN": 2.41, "PBEsol": 1.93, "LDA": 2.16, "HSE06": 3.32, "G₀W₀@r²SCAN": 3.67}, {"member": "0%", "r²SCAN+rVV10": 2.37, "r²SCAN": 2.36, "PBEsol": 1.89, "LDA": 2.13, "HSE06": 3.26, "G₀W₀@r²SCAN": 3.6}, {"member": "1%", "r²SCAN+rVV10": 2.26, "r²SCAN": 2.26, "PBEsol": 1.79, "LDA": 2.04, "HSE06": 3.15, "G₀W₀@r²SCAN": 3.46}, {"member": "2%", "r²SCAN+rVV10": 2.12, "r²SCAN": 2.11, "PBEsol": 1.66, "LDA": 1.9, "HSE06": 3.0, "G₀W₀@r²SCAN": 3.29}, {"member": "3%", "r²SCAN+rVV10": 1.98, "r²SCAN": 1.97, "PBEsol": 1.52, "LDA": 1.76, "HSE06": 2.85, "G₀W₀@r²SCAN": 3.12}], "agreement": {"margin": 0.03, "all methods": {"on_each_member's_sign": {"agree": 7, "disagree": 0}, "on_each_pair's_order": {"agree": 17, "disagree": 0, "too_close_to_tell": 4}}, "r²SCAN against r²SCAN+rVV10": {"on_each_member's_sign": {"agree": 7, "disagree": 0}, "on_each_pair's_order": {"agree": 18, "disagree": 0, "too_close_to_tell": 3}, "mean_difference": -0.00429, "mean_absolute_difference_as_percent_of_the_mean_size": 0.3, "mean_absolute_difference_in_changes_between_members_as_percent_of_their_mean_size": 4.1}, "PBEsol against r²SCAN+rVV10": {"on_each_member's_sign": {"agree": 7, "disagree": 0}, "on_each_pair's_order": {"agree": 18, "disagree": 0, "too_close_to_tell": 3}, "mean_difference": -0.476, "mean_absolute_difference_as_percent_of_the_mean_size": 20.8, "mean_absolute_difference_in_changes_between_members_as_percent_of_their_mean_size": 7.4}, "LDA against r²SCAN+rVV10": {"on_each_member's_sign": {"agree": 7, "disagree": 0}, "on_each_pair's_order": {"agree": 17, "disagree": 0, "too_close_to_tell": 4}, "mean_difference": -0.239, "mean_absolute_difference_as_percent_of_the_mean_size": 10.4, "mean_absolute_difference_in_changes_between_members_as_percent_of_their_mean_size": 10.6}, "HSE06 against r²SCAN+rVV10": {"on_each_member's_sign": {"agree": 7, "disagree": 0}, "on_each_pair's_order": {"agree": 18, "disagree": 0, "too_close_to_tell": 3}, "mean_difference": 0.897, "mean_absolute_difference_as_percent_of_the_mean_size": 39.2, "mean_absolute_difference_in_changes_between_members_as_percent_of_their_mean_size": 12.0}, "G₀W₀@r²SCAN against r²SCAN+rVV10": {"on_each_member's_sign": {"agree": 7, "disagree": 0}, "on_each_pair's_order": {"agree": 18, "disagree": 0, "too_close_to_tell": 3}, "mean_difference": 1.23, "mean_absolute_difference_as_percent_of_the_mean_size": 53.6, "mean_absolute_difference_in_changes_between_members_as_percent_of_their_mean_size": 35.0}}}, {"quantity": "the barrier to uniform reversal by the layered hexagonal structure, in meV per formula unit", "methods_and_checks": ["DFT, from structures that the learned potential PET-MAD proposed. Each semilocal functional has its own relaxations, and any other method is a single point on those of r²SCAN+rVV10. A film is a bulk cell, strained from its own composition's stress-free wurtzite phase. A barrier is its top over the starting state, so it leaves out the larger climb from any lower structure on the way. Barriers have no measured values. The nearest checks against measurements follow, for r²SCAN+rVV10. The steepest slope of a uniform reversal's energy against its polarisation, in stress-free cells, against alloy films' coercive fields: 4.0 times as large on 9 values (mark 50%). This missed our marks. In clamped AlScN it's 6 times. Films switch by nuclei and moving walls. That slope's relative changes, against those of coercive fields: the changes are 39% off; 12 of 14 go the right way. This met our marks."], "members": [{"member": "-3%", "note": "Its own record lists a doubt. The single point of the top of the route by the layered hexagonal structure gave no value in RPA.", "r²SCAN+rVV10": 720.8, "r²SCAN": 693.8, "PBEsol": 677.0, "LDA": 717.5, "HSE06": 696.8}, {"member": "-2%", "r²SCAN+rVV10": 705.4, "r²SCAN": 683.9, "PBEsol": 672.4, "LDA": 710.8, "HSE06": 693.9, "RPA@r²SCAN": 721.7}, {"member": "-1%", "r²SCAN+rVV10": 642.7, "r²SCAN": 628.0, "PBEsol": 612.7, "LDA": 645.7, "HSE06": 636.0, "RPA@r²SCAN": 656.4}, {"member": "0%", "r²SCAN+rVV10": 586.3, "r²SCAN": 577.3, "PBEsol": 559.0, "LDA": 587.4, "HSE06": 584.1, "RPA@r²SCAN": 597.7}, {"member": "1%", "r²SCAN+rVV10": 534.7, "r²SCAN": 530.5, "PBEsol": 509.9, "LDA": 534.3, "HSE06": 536.4, "RPA@r²SCAN": 544.1}, {"member": "2%", "r²SCAN+rVV10": 486.6, "r²SCAN": 486.4, "PBEsol": 464.2, "LDA": 485.2, "HSE06": 491.6, "RPA@r²SCAN": 494.3}, {"member": "3%", "r²SCAN+rVV10": 440.9, "r²SCAN": 444.0, "PBEsol": 421.0, "LDA": 438.9, "HSE06": 448.9, "RPA@r²SCAN": 447.3}], "agreement": {"margin": 2.0, "all methods": {"on_each_member's_sign": {"agree": 7, "disagree": 0}, "on_each_pair's_order": {"agree": 21, "disagree": 0}}, "r²SCAN against r²SCAN+rVV10": {"on_each_member's_sign": {"agree": 7, "disagree": 0}, "on_each_pair's_order": {"agree": 21, "disagree": 0}, "mean_difference": -10.5, "mean_absolute_difference_as_percent_of_the_mean_size": 1.9, "mean_absolute_difference_in_changes_between_members_as_percent_of_their_mean_size": 10.4}, "PBEsol against r²SCAN+rVV10": {"on_each_member's_sign": {"agree": 7, "disagree": 0}, "on_each_pair's_order": {"agree": 21, "disagree": 0}, "mean_difference": -28.7, "mean_absolute_difference_as_percent_of_the_mean_size": 4.9, "mean_absolute_difference_in_changes_between_members_as_percent_of_their_mean_size": 7.1}, "LDA against r²SCAN+rVV10": {"on_each_member's_sign": {"agree": 7, "disagree": 0}, "on_each_pair's_order": {"agree": 21, "disagree": 0}, "mean_difference": 0.343, "mean_absolute_difference_as_percent_of_the_mean_size": 0.4, "mean_absolute_difference_in_changes_between_members_as_percent_of_their_mean_size": 2.8}, "HSE06 against r²SCAN+rVV10": {"on_each_member's_sign": {"agree": 7, "disagree": 0}, "on_each_pair's_order": {"agree": 21, "disagree": 0}, "mean_difference": -4.24, "mean_absolute_difference_as_percent_of_the_mean_size": 1.4, "mean_absolute_difference_in_changes_between_members_as_percent_of_their_mean_size": 9.9}, "RPA@r²SCAN against r²SCAN+rVV10": {"on_each_member's_sign": {"agree": 6, "disagree": 0}, "on_each_pair's_order": {"agree": 15, "disagree": 0}, "mean_difference": 10.8, "mean_absolute_difference_as_percent_of_the_mean_size": 1.9, "mean_absolute_difference_in_changes_between_members_as_percent_of_their_mean_size": 3.8}}}, {"quantity": "the barrier on the lowest free path found, in meV per formula unit", "methods_and_checks": ["DFT, from structures that the learned potential PET-MAD proposed. Each semilocal functional has its own relaxations, and any other method is a single point on those of r²SCAN+rVV10. A film is a bulk cell, strained from its own composition's stress-free wurtzite phase. A barrier is its top over the starting state, so it leaves out the larger climb from any lower structure on the way. On a free path the rows of atoms needn't reverse in step, so its barrier depends on the cell's size. The main method is r²SCAN+rVV10. The other methods have only the saddle that is highest in the main one. Barriers have no measured values. The nearest checks against measurements follow, for r²SCAN+rVV10. The steepest slope of a uniform reversal's energy against its polarisation, in stress-free cells, against alloy films' coercive fields: 4.0 times as large on 9 values (mark 50%). This missed our marks. In clamped AlScN it's 6 times. Films switch by nuclei and moving walls. That slope's relative changes, against those of coercive fields: the changes are 39% off; 12 of 14 go the right way. This met our marks."], "members": [{"member": "-3%", "r²SCAN+rVV10": 148.2, "r²SCAN": 140.0, "PBEsol": 139.1, "LDA": 149.0, "HSE06": 137.2}, {"member": "-2%", "r²SCAN+rVV10": 141.5, "r²SCAN": 133.8, "PBEsol": 132.8, "LDA": 142.3, "HSE06": 131.4}, {"member": "-1%", "r²SCAN+rVV10": 134.7, "r²SCAN": 127.6, "PBEsol": 126.5, "LDA": 135.4, "HSE06": 125.4}, {"member": "0%", "r²SCAN+rVV10": 128.0, "r²SCAN": 121.4, "PBEsol": 120.1, "LDA": 128.4, "HSE06": 119.5}, {"member": "1%", "r²SCAN+rVV10": 121.4, "r²SCAN": 115.4, "PBEsol": 113.9, "LDA": 121.6, "HSE06": 113.6}, {"member": "2%", "r²SCAN+rVV10": 114.9, "r²SCAN": 109.5, "PBEsol": 107.8, "LDA": 115.0, "HSE06": 108.0}, {"member": "3%", "r²SCAN+rVV10": 108.0, "r²SCAN": 103.0, "PBEsol": 101.2, "LDA": 107.8, "HSE06": 101.6}], "agreement": {"margin": 2.0, "all methods": {"on_each_member's_sign": {"agree": 7, "disagree": 0}, "on_each_pair's_order": {"agree": 21, "disagree": 0}}, "r²SCAN against r²SCAN+rVV10": {"on_each_member's_sign": {"agree": 7, "disagree": 0}, "on_each_pair's_order": {"agree": 21, "disagree": 0}, "mean_difference": -6.57, "mean_absolute_difference_as_percent_of_the_mean_size": 5.1, "mean_absolute_difference_in_changes_between_members_as_percent_of_their_mean_size": 8.2}, "PBEsol against r²SCAN+rVV10": {"on_each_member's_sign": {"agree": 7, "disagree": 0}, "on_each_pair's_order": {"agree": 21, "disagree": 0}, "mean_difference": -7.9, "mean_absolute_difference_as_percent_of_the_mean_size": 6.2, "mean_absolute_difference_in_changes_between_members_as_percent_of_their_mean_size": 5.8}, "LDA against r²SCAN+rVV10": {"on_each_member's_sign": {"agree": 7, "disagree": 0}, "on_each_pair's_order": {"agree": 21, "disagree": 0}, "mean_difference": 0.4, "mean_absolute_difference_as_percent_of_the_mean_size": 0.4, "mean_absolute_difference_in_changes_between_members_as_percent_of_their_mean_size": 2.6}, "HSE06 against r²SCAN+rVV10": {"on_each_member's_sign": {"agree": 7, "disagree": 0}, "on_each_pair's_order": {"agree": 21, "disagree": 0}, "mean_difference": -8.57, "mean_absolute_difference_as_percent_of_the_mean_size": 6.7, "mean_absolute_difference_in_changes_between_members_as_percent_of_their_mean_size": 11.6}}}, {"quantity": "the polarisation that reverses by the layered hexagonal structure, in μC/cm²", "methods_and_checks": ["DFT, from structures that the learned potential PET-MAD proposed. Each semilocal functional has its own relaxations, and any other method is a single point on those of r²SCAN+rVV10. A film is a bulk cell, strained from its own composition's stress-free wurtzite phase. The nearest checks against measurements follow, for r²SCAN+rVV10. The polarisation, against the remanent one of AlScN, AlBN, AlYN, AlGdN, GaScN and ZnMgO films: 7% off on 15 values (mark 10%); the changes are 37% off; 6 of 6 go the right way. This met our marks."], "members": [{"member": "-3%", "r²SCAN+rVV10": 147.3, "r²SCAN": 146.3, "PBEsol": 146.5, "LDA": 150.0}, {"member": "-2%", "r²SCAN+rVV10": 142.6, "r²SCAN": 142.0, "PBEsol": 141.9, "LDA": 145.2}, {"member": "-1%", "r²SCAN+rVV10": 138.2, "r²SCAN": 137.6, "PBEsol": 137.6, "LDA": 140.8}, {"member": "0%", "r²SCAN+rVV10": 134.2, "r²SCAN": 133.6, "PBEsol": 133.6, "LDA": 136.6}, {"member": "1%", "r²SCAN+rVV10": 130.3, "r²SCAN": 129.8, "PBEsol": 129.9, "LDA": 132.6}, {"member": "2%", "r²SCAN+rVV10": 126.8, "r²SCAN": 126.2, "PBEsol": 126.3, "LDA": 128.9}, {"member": "3%", "r²SCAN+rVV10": 123.4, "r²SCAN": 122.9, "PBEsol": 123.0, "LDA": 125.5}], "agreement": {"margin": 0.3, "all methods": {"on_each_member's_sign": {"agree": 7, "disagree": 0}, "on_each_pair's_order": {"agree": 21, "disagree": 0}}, "r²SCAN against r²SCAN+rVV10": {"on_each_member's_sign": {"agree": 7, "disagree": 0}, "on_each_pair's_order": {"agree": 21, "disagree": 0}, "mean_difference": -0.629, "mean_absolute_difference_as_percent_of_the_mean_size": 0.5, "mean_absolute_difference_in_changes_between_members_as_percent_of_their_mean_size": 1.5}, "PBEsol against r²SCAN+rVV10": {"on_each_member's_sign": {"agree": 7, "disagree": 0}, "on_each_pair's_order": {"agree": 21, "disagree": 0}, "mean_difference": -0.571, "mean_absolute_difference_as_percent_of_the_mean_size": 0.4, "mean_absolute_difference_in_changes_between_members_as_percent_of_their_mean_size": 1.7}, "LDA against r²SCAN+rVV10": {"on_each_member's_sign": {"agree": 7, "disagree": 0}, "on_each_pair's_order": {"agree": 21, "disagree": 0}, "mean_difference": 2.4, "mean_absolute_difference_as_percent_of_the_mean_size": 1.8, "mean_absolute_difference_in_changes_between_members_as_percent_of_their_mean_size": 2.8}}}]}